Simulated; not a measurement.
{"formula": "Ba2CaPbF8", "space_group": "I4/mmm", "property": "relaxed structure and formation energy", "method": {"name": "r²SCAN", "program": "dft", "known_error": "On oxides and halides in our tests, it missed measured formation enthalpies by 0.07 eV per atom and volumes by 1% on average. Its competing phases and elements may have used any of our builds. Put on one zero, their energies agreed within 0.13 meV per atom in nine of ten, but about one magnetic run in fifty ended in another state."}, "notes": ["A learned potential took the relaxation's first steps, and DFT finished it. No distortion of lower symmetry was looked for, except any that an order of spins or orbitals brings, so the crystal may be unstable against one.", "The values with spin–orbit coupling rest on a further run, with no atom moved. All the others leave it out. In our tests on four compounds of Pb, formation energies lay 0.12 eV per atom below measured enthalpies on average without the coupling, and 0.03 below with it.", "The hull is built from a list of measured and predicted phases of these elements, in the same method. Most of those were relaxed by a learned potential and then loosely by DFT, which in a few left the potential's cell as it was.", "Without spin–orbit coupling, which lowers free atoms of Tl, Pb, Bi and Po, the cohesive energy is too high.", "The formation energy is relative to bcc Ba, fcc Ca, fcc Pb and F₂ molecules.", "Our list of phases has no other structure of this formula, so none was compared.", "Without spin–orbit coupling, the gap in r²SCAN of a halide of Tl or Pb is typically about 10% too narrow.", "With spin–orbit coupling a gap in r²SCAN is usually too narrow, so it needn't be nearer the real one than the gap without."], "values": {"formation_energy_eV_per_atom": -3.757, "energy_above_hull_meV_per_atom": 35, "cohesive_energy_eV_per_atom": 5.09, "band_gap_eV": 5.17, "gap_is_direct": false, "least_direct_gap_eV": 5.86, "density_g_per_cm3": 5.34, "volume_Å3_per_atom": 17.47, "magnetic_order": "none", "formation_energy_with_spin_orbit_eV_per_atom": -3.725, "band_gap_with_spin_orbit_eV": 4.81, "least_direct_gap_with_spin_orbit_eV": 5.33, "dimensions_of_bonding": 3, "is_polar": false, "nearest_neighbours_Å": {"Ca–F": 2.43, "Pb–F": 2.58, "Ba–F": 2.64}, "neighbours": {"Ba": "8 F at 2.64 Å [BaF₈ cube]", "Ca": "8 F at 2.43 Å [CaF₈ cube]", "Pb": "8 F at 2.58 Å [PbF₈ cube]", "F": "1 Ca at 2.43 Å, 1 Pb at 2.58 Å and 2 Ba at 2.64 Å"}, "lowest_mixture_of_other_formulas": [{"formula": "BaF2", "space_group": "Fm-3m", "share_of_atoms": 0.5, "formation_energy_eV_per_atom": -4.183, "structure_is_from": "the Materials Project"}, {"formula": "CaF2", "space_group": "Fm-3m", "share_of_atoms": 0.25, "formation_energy_eV_per_atom": -4.245, "structure_is_from": "the Materials Project"}, {"formula": "PbF2", "space_group": "Fm-3m", "share_of_atoms": 0.25, "formation_energy_eV_per_atom": -2.557, "structure_is_from": "the Materials Project"}], "energy_above_that_mixture_meV_per_atom": 35}, "structure": {"cell": {"a": 5.925, "c": 11.941}, "sites": [["Ba", "4d", 0, 0.5, 0.25], ["Ca", "2a", 0, 0, 0], ["Pb", "2b", 0, 0, 0.5], ["F", "16m", 0.2395, 0.2395, 0.1154]], "relaxed_in": "r²SCAN", "before_relaxation": {"source": "a calculated one, made by putting other elements into a structure from the Materials Project or the Crystallography Open Database and relaxing it with the learned potential PET-OMat", "space_group": "I4/mmm", "cell": {"a": 6.019, "c": 12.056}, "sites": [["Ba", "4d", 0, 0.5, 0.25], ["Ca", "2a", 0, 0, 0], ["Pb", "2b", 0, 0, 0.5], ["F", "16m", 0.2398, 0.2398, 0.1158]]}}, "notes_on_the_results": {"notes": ["Through its 8 F, Ba shares edges with 4 Ba, 4 Ca and 4 Pb. Through its 8 F, Ca shares edges with 8 Ba and 4 Pb. Through its 8 F, Pb shares edges with 8 Ba and 4 Ca.", "No moments survive from a start with parallel spins.", "The band gap is indirect, from the zone-boundary point k = (0.5, 0.5, 0.5) to the zone-boundary point k = (0, 0, 1). The least direct gap lies at a point near k = (0.14, 0.14, 1). Here k is in the reciprocal axes of the conventional cell."]}, "run_times": {"relaxation_and_ground_state": ["r²SCAN single point, 2 runs (12 atoms): 8 s (32 k-points) and 11 s (75 k-points, spin-polarised) on 4 vCPUs (Intel Xeon).", "r²SCAN relaxation (12 atoms, 75 k-points, 5 steps): 19 s on 4 vCPUs (Intel Xeon).", "r²SCAN relaxation (12 atoms, 200 k-points, 2 steps): 10 s on 16 vCPUs (Intel Xeon).", "r²SCAN single point with band energies, 3 runs (12 atoms, 75 k-points): from 13 s (bands at 30 k-points) to 23 s (bands at 50 k-points) on 4 vCPUs (Intel Xeon), summing to 51 s.", "r²SCAN+SOC single point with band energies, 2 runs (12 atoms, 32 k-points): 10 s (with a search for the band edges over many further k-points) and 19 s (bands at 12 k-points) on 16 vCPUs (Intel Xeon).", "Together these used 16 vCPU-minutes."]}}